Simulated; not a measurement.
{"formula": "NaFeO2", "space_group": "P4_12_12", "property": "lattice thermal conductivity", "of": {"temperature_K": 300}, "method": {"name": "the phonons' Boltzmann equation with three-phonon, four-phonon and isotope scattering but none by spins, and wave-like tunnelling between branches, on forces from r²SCAN+U", "program": "The DFT code, phono3py 4.13 and FourPhonon 1.3, with our own scripts for the force constants", "known_error": "In our test of r²SCAN near 300 K on 44 crystals that are bonded in three dimensions, it lay typically 13% above single crystals' measured values and 50% above polycrystals', and one in ten was off by a factor of 2. None of those was a metal or a magnet, or held hydrogen."}, "notes": ["The crystal is taken as perfectly ordered, and any mixing of its elements on one kind of site, as in a solid solution, would usually lower the conductivity, and greatly if their masses differ widely.", "The conductivity is a mean over directions, for the perfect lattice as it is at 0 K, whether or not that survives to this temperature.", "The force constants were fitted to the forces in 86 randomly displaced supercells, with Born charges found by perturbation theory with PBEsol+U, on the crystal as relaxed in that, with a U of 3.5 eV on Fe.", "The forces are those of the antiferromagnetic state that was calculated, at 0 K. Heat that the spins carry is left out, and so is their scattering of phonons. That scattering would lower the lattice's part, above all where the spins are disordered. In our test at 300 K, MnF₂, MnO and MnTe, and NiO and Fe₂O₃ with a U, came out at 0.7 to 1.4 times their measured conductivities, but Cr₂O₃ at 3.4 times.", "The strongest bonds set the cubic forces' share, which says little of a loosely held atom.", "The carriers' medians are weighted by the heat that each mode carries, and that of the free path needn't be the product of the other two. These medians follow whichever modes still carry the heat, so more scattering can raise them.", "Branches are counted from the lowest at each wavevector.", "The phonons' mesh has 567 wavevectors, and a listed mode's share of the heat is that of all its equivalent wavevectors together. The modes nearest Γ also stand for the longer waves that the mesh misses, so their shares, and those of the lowest frequencies, depend on the mesh.", "Tunnelling between branches is in the conductivity, and is left out of the shares of the heat and of the medians.", "The heat capacity and the diffusivity too are the vibrations' alone.", "Wavevectors q are in the reciprocal axes of the conventional cell.", "The remaining notes are on the crystal's structure and ground state.", "A real form can lie above another if it is made at high pressure or temperature. DFT can also misrank two forms, as r²SCAN puts rutile above anatase, and hcp Co above bcc.", "In our tests on oxides, the gap in r²SCAN with a U missed measured ones by 0.5 eV on average, and was about as often too wide as too narrow.", "r²SCAN+U can choose the wrong magnetic order, or give one to a crystal that really has none."], "values": {"conductivity_W_per_m_K": 3.9, "conductivity_by_axis_W_per_m_K": {"a": 3.4, "b": 3.4, "c": 5.0}, "isotopically_pure_conductivity_W_per_m_K": 3.9, "conductivity_in_100_nm_grains_W_per_m_K": 2.8, "conductivity_by_axis_within_one_100_nm_grain_W_per_m_K": {"a": 2.4, "b": 2.4, "c": 3.7}, "frequency_below_which_heat_is_carried_in_100_nm_grains_cm-1": {"50%": 68, "90%": 191}, "percent_of_heat_by_the_lowest_three_branches_in_100_nm_grains": 57, "lattice_thermal_diffusivity_mm2_per_s": 1.6, "isochoric_heat_capacity_MJ_per_m3_K": 2.38, "heat_carriers": {"median_free_path_nm": 29, "median_speed_km_per_s": 3.0, "median_lifetime_ps": 7.4, "percent_of_heat_capacity_that_carries_half_the_heat": 0.72}, "frequency_below_which_heat_is_carried_cm-1": {"50%": 50, "90%": 160}, "percent_of_heat_by_frequency_cm-1": {"0 to 25": 18, "25 to 50": 30, "50 to 75": 19, "75 to 100": 11, "100 to 125": 6, "125 to 150": 4, "150 to 175": 3, "175 to 200": 2, "200 to 225": 2, "over 225": 4}, "percent_of_heat_by_branch": {"1": 21, "2": 33, "3": 14, "4": 10, "5": 3, "6": 2, "7 to 48": 16}, "modes_that_carry_the_most_heat": [{"branch": 2, "at": "q = (1/9, 0, 0)", "equivalent_wavevectors": 4, "frequency_cm-1": 22, "speed_km_per_s": 3.3, "lifetime_ps": 86, "percent_of_heat": 6.5}, {"branch": 2, "at": "q = (1/9, 0, 1/7)", "equivalent_wavevectors": 8, "frequency_cm-1": 30, "speed_km_per_s": 3.1, "lifetime_ps": 44, "percent_of_heat": 5.3}, {"branch": 1, "at": "q = (1/9, 0, 0)", "equivalent_wavevectors": 4, "frequency_cm-1": 20, "speed_km_per_s": 3.0, "lifetime_ps": 77, "percent_of_heat": 4.8}, {"branch": 2, "at": "q = (0, 0, 1/7)", "equivalent_wavevectors": 2, "frequency_cm-1": 22, "speed_km_per_s": 3.5, "lifetime_ps": 72, "percent_of_heat": 3.0}, {"branch": 3, "at": "q = (1/9, 0, 1/7)", "equivalent_wavevectors": 8, "frequency_cm-1": 58, "speed_km_per_s": 5.8, "lifetime_ps": 6.7, "percent_of_heat": 2.7}, {"branch": 2, "at": "q = (1/9, 1/9, 0)", "equivalent_wavevectors": 4, "frequency_cm-1": 31, "speed_km_per_s": 3.2, "lifetime_ps": 39, "percent_of_heat": 2.4}, {"branch": 1, "at": "q = (0, 0, 1/7)", "equivalent_wavevectors": 2, "frequency_cm-1": 22, "speed_km_per_s": 3.3, "lifetime_ps": 63, "percent_of_heat": 2.4}, {"branch": 3, "at": "q = (0, 0, 1/7)", "equivalent_wavevectors": 2, "frequency_cm-1": 42, "speed_km_per_s": 6.2, "lifetime_ps": 15, "percent_of_heat": 2.1}], "heat_capacity_weighted_anharmonic_linewidth_percent_of_frequency": 3.5, "cubic_forces_at_classical_thermal_displacements_percent_of_harmonic": 20, "four_phonon_percent_of_heat_carrying_phonons_scattering": 12, "tunnelling_percent_of_conductivity": 12}, "structure": {"cell": {"a": 5.562, "c": 7.185}, "sites": [["Na", "4a", 0.198, 0.198, 0], ["Fe", "4a", 0.8141, 0.8141, 0], ["O", "8b", 0.1464, 0.7783, 0.9636]], "relaxed_in": "r²SCAN+U (U = 2.5 eV on Fe)", "starting_structure": "a calculated one from the Materials Project"}, "ground_state": {"method": "r²SCAN+U", "program": "dft", "energy_above_hull_meV_per_atom": 10, "magnetic_order": "antiferromagnetic"}, "notes_on_the_results": {"notes": ["The conductivity would be 13% higher without four-phonon scattering, and 1% lower in the relaxation-time approximation.", "Our own correction for the longest sound waves, which phono3py's mesh samples poorly, gives 13% of the conductivity.", "The grains' walls are taken to scatter every phonon. The conductivity in grains includes 0.48 W/(m K) of tunnelling, which was calculated again with the walls' scattering added to the modes' widths. The values by axis within one grain include tunnelling.", "Tunnelling isn't calculated again for the mean values without four-phonon scattering and with one isotope of each element, but is held at 0.48 W/(m K).", "By the fitted force constants, the lowest optical mode at Γ is 54 cm⁻¹, moving the atoms mostly perpendicular to c, with 51% of its kinetic energy on Na, 27% on O and 22% on Fe; and the lowest mode of the waves that double the cell, at M, is 43 cm⁻¹, with 49% of its kinetic energy on Na, 33% on O and 18% on Fe. A mode can be low because its atoms are heavy, so these shares needn't show which atom is held most loosely.", "A separate calculation of its harmonic spectrum, by frozen waves, found no imaginary mode at its own wavevectors.", "The remaining notes are on the crystal's structure and ground state.", "The crystal lies 10 meV per atom above another structure of this formula, one from the Materials Project in space group R-3m."]}, "run_times": {"this_property": ["Drawing of randomly displaced supercells: 2 s on 4 vCPUs (AMD EPYC).", "r²SCAN+U single point, 90 runs (spin-polarised): from 9 s (48 atoms, 2×2×2 k-mesh) to 35 s (80 atoms, 2×2×2 k-mesh) on 16 vCPUs (AMD EPYC), summing to 28 min.", "PBEsol+U single point, 2 runs (16 atoms, spin-polarised): 11 s (36 k-points) and 27 s (192 k-points) on 4 vCPUs (AMD EPYC).", "PBEsol+U relaxation (16 atoms, 36 k-points, spin-polarised, 5 steps): 23 s on 4 vCPUs (AMD EPYC).", "PBEsol+U single point with band energies, 2 runs (16 atoms, 192 k-points, spin-polarised): 15 s (bands at 20 k-points) and 19 s (bands at 55 k-points) on 16 vCPUs (AMD EPYC).", "PBEsol+U single point with band energies (16 atoms, 192 k-points, bands at 10 k-points, spin-polarised): 36 s on 4 vCPUs (AMD EPYC).", "PBEsol+U DFPT permittivity and Born charges with their ground state (16 atoms, 64 k-points, further k-points of its own for the field's response, spin-polarised): 41 s on 16 vCPUs (AMD EPYC).", "phono3py and FourPhonon, phonon Boltzmann transport with three-phonon scattering and randomly sampled four-phonon processes, after a fit of force constants to given forces (16 atoms, 567 three-phonon q-points): 3.6 min on 16 vCPUs (AMD EPYC).", "Together these used 8.8 vCPU-hours."]}}